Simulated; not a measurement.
{"formula": "KAgCl4", "space_group": "C2/c", "property": "band gap", "method": {"name": "HSE06, without phonons or spin–orbit coupling, but for the values that name the coupling", "program": "dft", "known_error": "In our one test on a compound with trivalent Cu, Ag or Au, the mixed-valent AgO, HSE06's gap was a few tenths of an eV narrower than the measured one, though it often overstates other metals' gaps between d levels."}, "notes": ["HSE06's band edges were sought on its k-mesh, at points where the ground state's bands lie at or near their edges, and where its own levels pointed to a narrower gap. So a place that symmetry doesn't fix is usually taken from those bands, and is only rough.", "Coordinates of k are in the reciprocal axes of the conventional cell."], "structure": {"cell": {"a": 12.324, "b": 5.558, "c": 9.383, "beta": 102}, "sites": [["K", "4e", 0, 0.2628, 0.25], ["Ag", "4c", 0.25, 0.25, 0], ["Cl", "8f", 0.0594, 0.2419, 0.9316], ["Cl", "8f", 0.2374, 0.4294, 0.6553]], "relaxed_in": "r²SCAN+rVV10", "starting_structure": "a calculated one from the Alexandria database"}, "values": {"band_gap_eV": 2.09, "gap_type": "indirect", "valence_top_at": "near k = (0.18, 0.39, 0.27)", "conduction_bottom_at": "zone-boundary point k = (1, 0, 0)", "least_direct_gap_eV": 2.16, "least_direct_gap_at": "near k = (0.01, 0.58, −0.01)", "band_gap_with_spin_orbit_eV": 2.09}, "ground_state": {"method": "r²SCAN+rVV10", "program": "dft", "energy_above_hull_meV_per_atom": 30, "band_gap_eV": 1.29, "magnetic_order": "none"}, "notes_on_the_results": {"notes": ["Spin–orbit coupling doesn't change the gap in r²SCAN on this structure, and so is taken not to change HSE06's.", "In hindsight, the test on AgO probably shows no error of HSE06's."]}, "run_times": {"this_property": ["HSE06 single point with band energies (12 atoms, 50 k-points, bands at 7 k-points): 30 s on 16 vCPUs (Intel Xeon).", "r²SCAN single point, 2 runs (12 atoms): 6 s (30 k-points) and 28 s (120 k-points) on 4 vCPUs (Intel Xeon).", "r²SCAN single point with band energies (12 atoms, 30 k-points, bands at 78 k-points): 12 s on 16 vCPUs (Intel Xeon).", "r²SCAN single point with band energies, 3 runs (12 atoms, 30 k-points): from 13 s (bands at 35 k-points) to 24 s (bands at 30 k-points) on 4 vCPUs (Intel Xeon), summing to 54 s.", "r²SCAN+SOC single point with band energies (12 atoms, 30 k-points, with a search for the band edges over many further k-points): 15 s on 16 vCPUs (Intel Xeon).", "Together these used 21 vCPU-minutes.", "Of these, the runs added for a study of the band edges with spin–orbit coupling (methods run: r²SCAN, r²SCAN+SOC) used 13 vCPU-minutes.", "A calculation may also rest on runs that weren't added for it."]}}